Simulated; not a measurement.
{"formula": "Na2RuOsO6", "space_group": "P2_1/c", "property": "magnetic ordering temperature, exchange couplings and magnons", "method": {"name": "r²SCAN linear response, with a classical Monte Carlo", "program": "The DFT code and UppASD 6.0.2", "known_error": "On insulators it came within a fifth of the measured ordering temperature for 10 of 16 in our first test, but within a quarter for only 3 of 11 in a second, where it gave 0.5 to 5 times the measured one."}, "notes": ["The spins are turned slightly, with all the electrons free to relax, and the energy is mapped on E = −Σ J e·e over pairs of unit vectors, so a positive J favours parallel spins.", "The response is on a k-mesh of 140 points, with 212 empty bands and a smearing of 0.05 eV.", "The Curie–Weiss temperature is much rougher than an ordering temperature, and can have the wrong sign where couplings compete.", "A coupling's neighbours are the number of such pairs that an atom of its first site has, on average.", "With the same couplings, quantum spins S would have mean-field and Curie–Weiss temperatures (S + 1)/S times as large as these classical ones.", "The values leave out spin–orbit coupling.", "The remaining notes are on the crystal's structure and ground state.", "The magnetic orders were compared without spin–orbit coupling, which is strong on Ru and Os, and can change which is lowest.", "r²SCAN can choose the wrong magnetic order, or give one to a crystal that really has none."], "caution": "Some of these results are doubtful; see the notes after them.", "structure": {"cell": {"a": 5.294, "b": 5.363, "c": 9.208, "beta": 125.05}, "sites": [["Na", "4e", 0.2401, 0.0411, 0.7499], ["Ru", "2a", 0, 0, 0], ["Os", "2d", 0.5, 0, 0.5], ["O", "4e", 0.1655, 0.2062, 0.4577], ["O", "4e", 0.2545, 0.709, 0.4581], ["O", "4e", 0.3347, 0.013, 0.2516]], "relaxed_in": "r²SCAN", "starting_structure": "a calculated one from the Open Quantum Materials Database"}, "values": {"curie_temperature_K": 465, "mean_field_temperature_K": 615, "curie_weiss_temperature_K": -616, "model_keeps_the_order": true, "magnon_bandwidth_meV": 197, "mean_spins_with_what_they_induce_μB": {"Ru": 2.02, "Os": 2.02}, "chief_couplings": [{"pair": "Ru–Os", "distance_Å": 3.77, "neighbours": 6, "spins": "opposed", "J_meV": -24.9}, {"pair": "Os–Os", "distance_Å": 5.29, "neighbours": 2, "spins": "parallel", "J_meV": -4.0}, {"pair": "Os–Os", "distance_Å": 5.33, "neighbours": 8, "spins": "parallel", "J_meV": -5.0}, {"pair": "Os–Os", "distance_Å": 5.36, "neighbours": 2, "spins": "parallel", "J_meV": -5.3}, {"pair": "Os–Os", "distance_Å": 7.54, "neighbours": 6, "spins": "parallel", "J_meV": 5.5}, {"pair": "Ru–Ru", "distance_Å": 5.33, "neighbours": 4, "spins": "parallel", "J_meV": 1.5}, {"pair": "Ru–Ru", "distance_Å": 5.33, "neighbours": 4, "spins": "parallel", "J_meV": 1.0}, {"pair": "Ru–Ru", "distance_Å": 7.54, "neighbours": 2, "spins": "parallel", "J_meV": 2.9}, {"pair": "Ru–Ru", "distance_Å": 7.54, "neighbours": 4, "spins": "parallel", "J_meV": 1.9}]}, "ground_state": {"method": "r²SCAN", "program": "dft", "energy_above_hull_meV_per_atom": 7, "magnetic_order": "ferrimagnetic"}, "notes_on_the_results": {"notes": ["In this calculation it has a gap of only 0.06 eV. That is judged on a k-mesh, between whose points so narrow a gap may close.", "All of one atom's couplings add up to: Ru +182, Os +132 meV. In such a sum each counts as positive where it favours this order. The model fades them out between 7 and 14 Å, and each sum is of the faded ones, though the chief couplings are given whole. In the model, parallel spins lie 158 meV per spin above this order, with the structure held.", "In the model this order is stable against every small turn, so no spiral, canting or other order lies lower.", "The magnons are from linear spin-wave theory without anisotropy, and long waves travel at 63 km/s. The highest magnons lie above this calculation's gap of about 0.06 eV, though the theory assumes that they lie far below the electrons' own excitations. So their bandwidth may be far too high.", "Moments on 4d and 5d elements, here Os and Ru, often shrink when they're turned far, which this model leaves out. Of the insulators on which we first tested this response against measurement, only one had such spins.", "The remaining notes are on the crystal's structure and ground state.", "Without a U, the gap in r²SCAN of a compound with moments on an open d shell can be several times too narrow."]}, "run_times": {"this_property": ["r²SCAN single point (20 atoms, 72 k-points, spin-polarised, light settings): 9 s on 16 vCPUs (Intel Xeon).", "r²SCAN single point with exchange couplings (20 atoms, 140 k-points, spin-polarised): 8.5 min on 16 vCPUs (Intel Xeon).", "UppASD, classical Heisenberg Monte Carlo temperature scan with the model's ground state and spin waves (4 spins and 404 couplings per cell, supercells of some thousands of spins): 20 s on 16 vCPUs (Intel Xeon).", "Together these used 2.4 vCPU-hours."]}}